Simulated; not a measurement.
{"formula": "Li2CdSiS4", "space_group": "I-4", "property": "relaxed structure and formation energy", "method": {"name": "r²SCAN", "program": "dft", "known_error": "On compounds other than oxides and halides in our tests, it missed measured formation enthalpies by 0.06 eV per atom and volumes by 1.6% on average. Its competing phases and elements may have used any of our builds. Put on one zero, their energies agreed within 0.13 meV per atom in nine of ten, but about one magnetic run in fifty ended in another state."}, "notes": ["A learned potential took the relaxation's first steps, and DFT finished it. No distortion of lower symmetry was looked for, except any that an order of spins or orbitals brings, so the crystal may be unstable against one.", "The hull is built from a list of measured and predicted phases of these elements, in the same method. Most of those were relaxed by a learned potential and then loosely by DFT, which in a few left the potential's cell as it was.", "A label such as Li1 counts that element's sites, in the structure's order.", "The formation energy is relative to bcc Li, hcp Cd, diamond Si and orthorhombic S₈.", "The gap in r²SCAN is typically 20 to 30% too narrow, by our tests."], "values": {"formation_energy_eV_per_atom": -1.13, "energy_above_hull_meV_per_atom": 11, "cohesive_energy_eV_per_atom": 3.72, "band_gap_eV": 3.74, "gap_is_direct": false, "least_direct_gap_eV": 3.91, "density_g_per_cm3": 2.81, "volume_Å3_per_atom": 20.85, "magnetic_order": "none", "dimensions_of_bonding": 3, "is_polar": false, "nearest_neighbours_Å": {"Si–S": 2.13, "Li–S": 2.4, "Cd–S": 2.53}, "neighbours": {"Li1": "4 S at 2.40 Å [LiS₄ tetrahedron]", "Li2": "4 S at 2.51 Å [LiS₄ tetrahedron, angles 103 to 123°]", "Cd": "4 S at 2.53 Å [CdS₄ tetrahedron]", "Si": "4 S at 2.13 Å [SiS₄ tetrahedron]", "S": "1 Si at 2.13 Å, 2 Li at 2.40 and 2.51 Å and 1 Cd at 2.53 Å"}, "shortest_distances_of_other_pairs_Å": {"Li–Li": 3.86, "Li–Cd": 3.86, "Li–Si": 3.86, "Cd–Si": 3.86}, "lowest_mixture_of_other_formulas": [{"formula": "Li2SiS3", "space_group": "Cmc2_1", "share_of_atoms": 0.375, "formation_energy_eV_per_atom": -1.208, "structure_is_from": "the Materials Project"}, {"formula": "Cd4SiS6", "space_group": "Cc", "share_of_atoms": 0.344, "formation_energy_eV_per_atom": -0.811, "structure_is_from": "the Materials Project"}, {"formula": "Li4SiS4", "space_group": "P-42_1c", "share_of_atoms": 0.281, "formation_energy_eV_per_atom": -1.344, "structure_is_by_analogy": true}], "energy_above_that_mixture_meV_per_atom": -20}, "measured": ["Measured on Li2CdSiS4 (orthorhombic, Pmn21): band gap 3.76 eV.", "Measured on Li2CdSiS4 (Pmn21): band gap 3.76 eV.", "Measured on Li2CdSiS4 (orthorhombic, Pmn21): density 2.88 g/cm³ (X-ray density)."], "structure": {"cell": {"a": 5.622, "c": 10.554}, "sites": [["Li", "2a", 0, 0, 0], ["Li", "2c", 0, 0.5, 0.25], ["Cd", "2b", 0, 0, 0.5], ["Si", "2d", 0, 0.5, 0.75], ["S", "8g", 0.2122, 0.2675, 0.863]], "relaxed_in": "r²SCAN", "before_relaxation": {"source": "a calculated one, made by putting other elements into a structure from the Materials Project or the Crystallography Open Database and relaxing it with the learned potential PET-OMat", "space_group": "I-4", "cell": {"a": 5.641, "c": 10.69}, "sites": [["Li", "2a", 0, 0, 0], ["Li", "2c", 0, 0.5, 0.25], ["Cd", "2b", 0, 0, 0.5], ["Si", "2d", 0, 0.5, 0.75], ["S", "8g", 0.2122, 0.2664, 0.8624]]}}, "notes_on_the_results": {"notes": ["Through its 4 S, each Li shares corners with 4 Li (Li–S–Li 103°), 4 Cd and 4 Si. Through its 4 S, Cd shares corners with 8 Li and 4 Si. Through its 4 S, Si shares corners with 8 Li and 4 Cd.", "The crystal lies 11 meV per atom above another structure of this formula, one from Alexandria in space group Pmn2_1. That structure has a formation energy of −1.141 eV per atom and 20.7 Å³ per atom, and is listed with 16 atoms in its primitive cell. On its own mesh of k-points, that structure's gap is 3.2 eV in r²SCAN.", "No moments survive from a start with parallel spins.", "The band gap is indirect, from the zone-boundary point k = (0.5, 0.5, 0) to Γ. The least direct gap lies at Γ. Here k is in the reciprocal axes of the conventional cell."]}, "run_times": {"relaxation_and_ground_state": ["The learned potential PET-MAD, first guess at the structure, which DFT may not use (8 atoms): 9 s on 4 vCPUs (AMD EPYC).", "r²SCAN single point, 2 runs (8 atoms): 9 s (4×4×4 k-mesh, spin-polarised) and 11 s (245 k-points) on 4 vCPUs (Intel Xeon).", "r²SCAN relaxation (8 atoms, 4×4×4 k-mesh, 5 steps): 11 s on 4 vCPUs (Intel Xeon).", "r²SCAN single point with band energies, 2 runs (8 atoms, 4×4×4 k-mesh): 7 s (bands at 8 k-points) and 14 s (bands at 81 k-points) on 4 vCPUs (Intel Xeon).", "Together these used 4.1 vCPU-minutes."]}}